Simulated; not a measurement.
{"formula": "KDy(CO3)2", "space_group": "C2/c", "property": "surface energy and band edges", "of": {"face": "(1 1 0)", "termination": "O, with K at 1.09 Å beneath it as cut"}, "method": {"name": "r²SCAN on a slab, with HSE06 for the band edges that are marked so", "program": "our DFT code", "known_error": "In our tests on ten faces, ionisation energies were on average 0.4 eV off in HSE06 and 0.8 in r²SCAN, and up to 1.1 and 1.7 too low (MgO), and seven faces' affinities 0.3 and 0.4 eV off on average, and up to 0.9 and 1.2; the surface energy is untested."}, "notes": ["The band edges are the crystal's own, and leave out the face's states in the gap.", "The cut isn't flat, but goes round some atoms.", "The cut breaks 14.1 K–O (2.78 to 3.26 Å) and 4.7 Dy–O (2.27 Å) bonds per nm², for the two new faces together.", "The band edges leave out the 4f levels of Dy, which may really lie in the gap and set the ionisation energy or the affinity.", "The slab is bare and stoichiometric. A learned potential (PET-OMat) chose its cut and starting positions, from which r²SCAN relaxed it, with its middle held. A reconstruction may have been missed.", "The remaining notes are on the crystal's structure and ground state.", "Dy is calculated as trivalent, with its 4f electrons held in the core, so their moment and levels are left out. Its PAW file is pslibrary's, regenerated with an added f projector that was set by agreement with VASP.", "The gap in r²SCAN is usually too narrow, but the 4f levels that are left out, above all Pr's and Tb's, can really lie inside a wide gap, and make the real one narrower still."], "values": {"surface_energy_J_per_m2": 0.55, "ionisation_energy_eV": 7.1, "electron_affinity_eV": 2.14, "ionisation_energy_hse06_eV": 8.02, "electron_affinity_hse06_eV": 1.77, "gap_at_face_eV": 4.31, "filled_surface_states_above_valence_top_eV": 0.65, "tensile_surface_stress_averaged_over_directions_N_per_m": 0.7, "outer_atoms_move_out_from_slab_middle_A": {"O": -0.11}}, "structure": {"cell": {"a": 8.379, "b": 9.544, "c": 6.902, "beta": 110.15}, "sites": [["K", "4e", 0, 0.1229, 0.25], ["Dy", "4e", 0, 0.5936, 0.25], ["C", "8f", 0.231, 0.3754, 0.2549], ["O", "8f", 0.0846, 0.3828, 0.1048], ["O", "8f", 0.1739, 0.2306, 0.7239], ["O", "8f", 0.232, 0.0215, 0.6185]], "relaxed_in": "r²SCAN", "starting_structure": "a calculated one from the Materials Project", "slab": {"atoms": 60, "thickness_A": 18.2, "surface_cell": {"a": 6.35, "b": 6.9, "gamma": 103.1}}}, "ground_state": {"method": "r²SCAN", "program": "our DFT code", "energy_above_hull_meV_per_atom": 0, "magnetic_order_without_4f_moments": "none"}, "run_times": {"this_property": ["The learned potential PET-OMat, first guess at the structure, which DFT may not use (20 atoms): 13 s on 4 vCPUs (AMD EPYC).", "The learned potential PET-OMat, screening and relaxations of candidate slabs, 3 runs (at most 128 atoms): from 3.2 min (1 face) to 22 min (13 faces) on 16 vCPUs (AMD EPYC), summing to 29 min.", "Our DFT code, r²SCAN relaxation in a fixed cell, 6 runs (cell with vacuum): from 19 s (40 atoms, 9 k-points, 6 steps) to 34 s (60 atoms, 9 k-points, 8 steps) on 16 vCPUs (AMD EPYC), summing to 2.6 min.", "Our DFT code, r²SCAN single point, 6 runs (cell with vacuum): from 12 s (40 atoms, 12 k-points) to 27 s (60 atoms, 12 k-points) on 16 vCPUs (AMD EPYC), summing to 1.9 min.", "Our DFT code, r²SCAN single point, 6 runs: from 10 s (20 atoms, 48 k-points) to 24 s (40 atoms, 4 k-points, cell with vacuum) on 4 vCPUs (AMD EPYC), summing to 1.9 min.", "Our DFT code, r²SCAN single point with band energies, 3 runs (60 atoms, bands at 20 k-points, cell with vacuum): from 36 s (12 k-points) to 46 s (16 k-points) on 16 vCPUs (AMD EPYC), summing to 2.0 min.", "Our DFT code, r²SCAN single point with band energies, 2 runs (20 atoms, bands at 1 k-point): 7 s (3×3×3 k-mesh) and 10 s (45 k-points) on 4 vCPUs (AMD EPYC).", "Our DFT code, HSE06 single point with band energies (20 atoms, 3×3×3 k-mesh, bands at 1 k-point): 46 s on 16 vCPUs (AMD EPYC).", "Our DFT code, HSE06 single point, 3 runs (40 atoms, 4 k-points, cell with vacuum): 4.1 to 6.2 min each on 16 vCPUs (AMD EPYC), summing to 16 min.", "Together these used 14 vCPU-hours.", "These runs were for 3 cuts of its faces together."]}}